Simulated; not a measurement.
{"formula": "Sc(O2)(PO4)", "space_group": "P2_1/c", "property": "altermagnetism and spin splitting", "method": {"name": "r²SCAN", "program": "dft", "known_error": "Its classing of a given order agreed with a second analysis for all 137 antiferromagnets in our tests, so it is as sure as the calculated order and structure."}, "notes": ["The remaining notes are on the crystal's structure and ground state.", "Where the moments lie on non-metals, the gap in r²SCAN can be far narrower than a hybrid functional's.", "r²SCAN can choose the wrong magnetic order, or give one to a crystal that really has none."], "structure": {"cell": {"a": 5.71, "b": 9.619, "c": 11.258, "beta": 118.69}, "sites": [["Sc", "4e", 0.1961, 0.1819, 0.1765], ["P", "4e", 0.1604, 0.6773, 0.6739], ["O", "4e", 0.0111, 0.7043, 0.5209], ["O", "4e", 0.0049, 0.2348, 0.7631], ["O", "4e", 0.2008, 0.5205, 0.7005], ["O", "4e", 0.2118, 0.0298, 0.6247], ["O", "4e", 0.2742, 0.498, 0.0394], ["O", "4e", 0.4317, 0.7509, 0.7374]], "relaxed_in": "r²SCAN", "starting_structure": "a calculated one from the Alexandria database"}, "values": {"is_altermagnet": false, "largest_spin_moment_within_a_sphere_μB": 0.55, "best_other_order_less_best_altermagnet_meV_per_magnetic_atom": -59}, "ground_state": {"method": "r²SCAN", "program": "dft", "energy_above_hull_meV_per_atom": 119, "magnetic_order": "antiferromagnetic"}, "notes_on_the_results": {"notes": ["In the calculated order, spins are parallel out to 1.20 Å, and opposed in all of the O4–O5 pairs at 2.51 Å and in all of the O4–O4 pairs at 2.75 Å. An element's sites are numbered as they come in the structure. The real crystal's pattern can be another.", "It isn't an altermagnet, since an inversion takes one spin's atoms to the other's, which makes the two spins' bands the same at every k-point. Of the orders that were searched, the best altermagnet lies 59 meV per magnetic atom higher. That compares the best order of each sort on the structure and k-points of the search's rougher runs, and so leaves out what each gains by relaxing."]}}